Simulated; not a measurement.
{"formula": "K3VO3S", "space_group": "P2_1/m", "property": "point defect", "of": {"defect": "K vacancy", "site": ["K", "2e", 0.7194, 0.25, 0.223]}, "method": {"name": "HSE06 supercell at one k-point, with the atoms held where r²SCAN left them after a search in PBEsol, and corrected for its size", "program": "VASP 6.6.1, with our DFT code for the band gap and the permittivities, and pydefect 0.10.1 for the correction", "known_error": "This sort of defect wasn't checked systematically, but donors' levels deeper than 0.1 eV were 0.3 eV from measured ones on average, and anion vacancies' 0.5 eV; it binds localised holes less deeply than our study in r²SCAN, by up to 2 eV in the widest gaps."}, "notes": ["In such a compound of V, HSE06's gap may be too wide as well as too narrow, and the levels' depths err with it.", "The remaining notes are on the crystal's structure and ground state.", "In a chromate or an alkali metal's vanadate, the gap in r²SCAN can be too wide, as four were by 15 to 23% in our tests."], "caution": "Some of these results are doubtful; see the notes after them.", "structure": {"cell": {"a": 6.595, "b": 5.872, "c": 8.77, "beta": 103.12}, "sites": [["K", "2e", 0.1865, 0.25, 0.0313], ["K", "2e", 0.2551, 0.25, 0.4996], ["K", "2e", 0.7194, 0.25, 0.223], ["V", "2e", 0.8019, 0.25, 0.709], ["O", "2e", 0.6891, 0.25, 0.5157], ["O", "4f", 0.0485, 0.5161, 0.2425], ["S", "2e", 0.5556, 0.25, 0.8475]], "relaxed_in": "r²SCAN", "starting_structure": "a calculated one from the Materials Project"}, "values": {"host_band_gap_eV": 4.34, "stable_charges": [0, -1], "further_charges_may_be_stable": true, "transition_levels": [{"charges": "0/-1", "above_valence_band_eV": null, "below_conduction_band_eV": null}]}, "ground_state": {"method": "r²SCAN", "program": "our DFT code", "energy_above_hull_meV_per_atom": 0, "magnetic_order": "none"}, "notes_on_the_results": {"notes": ["Charges from +1 to −1 were calculated, in a supercell of 64 atoms whose images lie 11.3 Å apart. There, at one mean-value k-point, away from Γ, VASP relaxed eleven defect structures with PBEsol, and then, with r²SCAN, the best at each charge that the defect held. A relaxation stops, often at its first step in the second functional, once it is predicted to gain under 4 meV more in the first or 8 meV in the second, and that gain is counted. One that runs out of steps may have up to 50 meV left. The size correction (after Kumagai and Oba) uses a static permittivity of 5.9 to 7.6 by axis. Of three sites it is on the one that is lowest at a charge of −1, by 0.02 and 0.23 eV in PBEsol. Its other charges were started only there, and on another site its levels may differ.", "VASP then ran HSE06 on two of the defect's structures and on the perfect cell, with the atoms held. Those are the states that were stable in r²SCAN or might become so, and the hybrid hasn't tested any other charge. The valence-band top is the perfect cell's highest level, moved by r²SCAN's step from its k-point to the true top, and the gap of 4.3 eV is HSE06's by our DFT code.", "As the Fermi level rises through the gap, the defect's charge goes from 0 to −1. (0/−1) isn't settled: at a charge of 0, the study in r²SCAN, with self-interaction taken out, traps its hole, and the hybrid binds it less than that study does, and by under 0.6 eV if at all, on a structure from that study. It isn't known whether the defect can turn positive.", "Counting from the valence-band top, the study from r²SCAN's energies, in the same gap, has (0/−1) at 1.12 eV. That study's energy at a charge of 0 isn't plain r²SCAN's, whose self-interaction tends to spread a carrier. The trapped hole's energy is taken from its orbital, as calculated in the same structure without that carrier.", "At a charge of −1, its 3 nearest O (at first 2.62 to 2.65 Å away) move about 0.05 Å outwards.", "With self-interaction taken out, the study in r²SCAN traps a hole 1.12 eV from the valence-band top, at a charge of 0. Methods can differ by half an eV or more on such a carrier, even on one structure.", "These further numbers aren't settled. A state at a charge of 0 isn't counted, since a carrier is bound less than in r²SCAN with its self-interaction taken out. If it is counted, then by HSE06's own states, at 0 and −1, (0/−1) lies 0.35 eV above the valence-band top.", "No starting structure put a second hole into the first one's distortion, so a state with two may lie lower than any here, which would deepen its level or add one."]}, "run_times": {"this_property": ["Our DFT code, r²SCAN single point (16 atoms, 36 k-points): 10 s on 4 vCPUs (Intel Xeon).", "Our DFT code, HSE06 single point with band energies (16 atoms, 18 k-points, bands at 3 k-points): 74 s on 16 vCPUs (AMD EPYC).", "Our DFT code, r²SCAN single point with band energies (16 atoms, 75 k-points, bands at 4 k-points): 15 s on 4 vCPUs (Intel Xeon).", "Our DFT code, r²SCAN DFPT Γ-point phonons, permittivity and Born charges with their ground state (16 atoms, 36 k-points, further k-points of its own for the field's response): 24 s on 16 vCPUs (AMD EPYC).", "pydefect, finite-size charge corrections, 20 runs: 2 to 4 s each on 4 vCPUs, summing to 45 s.", "Its runs, timed or not, include those on the perfect crystal, and the semilocal search for the defect's structures."]}}